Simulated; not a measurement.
{"formula": "CoPt4Be", "space_group": "P4/mmm", "property": "orbital make-up of the electronic states", "method": {"name": "r²SCAN, with Löwdin's projections of the states", "program": "our DFT code", "known_error": "In our tests on 61 crystals, our DFT code and VASP agreed within 0.05 eV on a centre and 1 point on a share nine times in ten, but another choice of orbitals often changes a share by 10 to 60% of itself, and typically moves a centre by 0.1 eV, or by 0.3 for an early metal's d and 0.7 for a metal's p."}, "notes": ["Our DFT code projects the states on free atoms' orbitals, made orthogonal by Löwdin's method, and our own script averages over energy, so counts and shares are approximate.", "A shell's centre is the mean energy of the middle 80% of its filled states, over all its element's atoms, and its marks are the means around their 10% and 90% points. Its count includes its share of the bonds, so a formally empty shell has one too.", "Energies are from the Fermi level, and states are counted down to −12 eV. A shell may have gaps between its marks, so its centre is a mean and needn't be a level. Weight in a distant band can pull a mark far out, and the centre too.", "Densities of states are of both spins, and are converged to about 5%, except beside narrow peaks and in dips. Those at the Fermi level are averaged over about 0.1 eV, so beside a steep edge they take in its tail.", "The rest of the states lies in shells that aren't named, such as most elements' outer s, or in no orbital, as between the atoms. Most metals' empty p shells aren't projected on, so their neighbours' counts and shares take in part of that weight.", "These states are calculated without spin–orbit coupling, which would split Pt 5d.", "The remaining notes are on the crystal's structure and ground state.", "r²SCAN puts the magnetic metals Cr, Fe and Co too low in energy beside many of their compounds, so one that has been made can seem unstable, most of all where that element is among its competing phases.", "r²SCAN can give a metal moments that are too large, or that the real one lacks, and can choose the wrong order."], "structure": {"cell": {"a": 2.736, "c": 10.685}, "sites": [["Co", "1a", 0, 0, 0], ["Pt", "2g", 0, 0, 0.3649], ["Pt", "2h", 0.5, 0.5, 0.1653], ["Be", "1d", 0.5, 0.5, 0.5]], "relaxed_in": "r²SCAN", "starting_structure": "a guess, made by putting other elements into another crystal's structure, and relaxing or resizing it with learned potentials"}, "values": {"filled_shells": {"Co 3d": {"electrons_per_atom": 7.6, "centre_eV": -2.86, "lower_mark_eV": -5.3, "upper_mark_eV": -0.6}, "Pt 5d": {"electrons_per_atom": 9.0, "centre_eV": -3.52, "lower_mark_eV": -6.1, "upper_mark_eV": -1.0}}, "states_at_the_fermi_level_per_eV_per_atom": 0.58, "mean_states_per_eV_per_atom_in_ranges_from_the_fermi_level": {"−1.5 to 0 eV": 1.04, "−0.3 to 0 eV": 0.6, "0 to 0.3 eV": 0.58, "0 to 1.5 eV": 0.54}, "shares_at_the_fermi_level_percent": {"Pt 5d": 50, "Co 3d": 36, "the rest": 15}, "states_at_the_fermi_level_per_eV_per_atom_of_its_element": {"Co 3d": 1.23, "Pt 5d": 0.43}}, "ground_state": {"method": "r²SCAN", "program": "our DFT code", "energy_above_hull_meV_per_atom": 4, "magnetic_order": "ferromagnetic"}, "notes_on_the_results": {"notes": ["Within 1.5 eV of the Fermi level the density of states, per eV and atom and averaged over about 0.1 eV, is highest (1.38) at −1.40 eV. Within 1.5 eV of the Fermi level it is lowest (0.30) at the upper end of that range."]}, "run_times": {"this_property": ["Our DFT code, r²SCAN single point with density of states (6 atoms, 676 k-points, 3,456-point k-mesh for the density of states, spin-polarised): 33 s on 16 vCPUs (Intel Xeon)."]}}